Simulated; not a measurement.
{"formula": "Y5Sn3", "space_group": "P6_3/mcm", "property": "relaxed structure and ground state", "method": {"name": "r²SCAN", "program": "ABINIT 10.8.3", "in_general": "The crystal is relaxed with density functional theory in ABINIT, a plane-wave PAW code, using r²SCAN, a meta-GGA functional, with spin. DFT starts from a learned potential's guess (PET-MAD or PET-OMat) where that lies near the starting structure, and from the starting structure too where the guess goes far. A few collinear magnetic orders are tried wherever a moment survives, and the relaxation keeps the starting symmetry unless such an order lowers it. All this is at 0 K, for perfectly ordered crystals, without zero-point energy, spin–orbit coupling, a Hubbard U or long-range dispersion forces. ABINIT's PAW files are the JTH set, which was made with PBE.", "caveats": ["Grey tin, the reference for Sn, really lies about 0.02 eV per atom below white tin, the metal (Mehl et al., arXiv:2010.07168), and r²SCAN makes that 0.13. So a metal's formation energy can be about 0.1 eV too high for each Sn atom, as our fit to measured intermetallics also finds, with a wide scatter. That changes its energy above competing phases only as far as elemental Sn is one of those competing phases."]}, "notes": ["Grey tin, the reference for Sn, really lies about 0.02 eV per atom below white tin, the metal (Mehl et al., arXiv:2010.07168), and r²SCAN makes that 0.13. So a metal's formation energy can be about 0.1 eV too high for each Sn atom, as our fit to measured intermetallics also finds, with a wide scatter. That changes its energy above competing phases only as far as elemental Sn is one of those competing phases."], "structure": {"cell": {"a": 8.958, "c": 6.6}, "sites": [["Y", "4d", "1/3", "2/3", 0], ["Y", "6g", 0.2402, 0, 0.25], ["Sn", "6g", 0.606, 0, 0.25]], "relaxed_in": "r²SCAN", "starting_structure": "a measured one from the Crystallography Open Database", "before_relaxation": {"space_group": "P6_3/mcm", "cell": {"a": 8.902, "c": 6.536}, "sites": [["Y", "4d", "1/3", "2/3", 0], ["Y", "6g", 0.25, 0, 0.25], ["Sn", "6g", 0.61, 0, 0.25]]}}, "values": {"volume_Å3_per_atom": 28.66, "density_g_per_cm3": 5.8, "formation_energy_eV_per_atom": -0.868, "band_gap_eV": 0.0, "magnetic_order": "ferromagnetic", "net_spin_moment_μB_per_formula_unit": 0.4, "largest_atomic_spin_moment_μB": 0.05}, "measured": ["Measured at an unlisted temperature: a = 8.902 Å and c = 6.536 Å (Acta Chemica Scandinavica 18, 2394, 1964; COD 1527516). The relaxed volume is 2.2% larger. In the measured cell, the relaxed fractional coordinates put every atom within 0.09 Å of its measured place."], "notes_on_the_results": {"notes": ["Relaxed Y₅Sn₃: space group P6_3/mcm, 16 atoms in the primitive cell, 28.66 Å³ per atom, 5.80 g/cm³", "Neighbours: Y1 has 6 Sn at 3.21 Å and 8 Y (2 at 3.30 and 6 at 3.85 Å). Y2 has 5 Sn (2 at 3.08, 1 at 3.28 and 2 at 3.58 Å) and 10 Y (2 at 3.73, 4 at 3.85 and 4 at 3.94 Å). Sn has 9 Y at 3.08 to 3.58 Å. The shortest Sn–Sn distance is 3.81 Å.", "Formation energy: −0.868 eV per atom, from hcp Y (space group P6_3/mmc, ferromagnetic in r²SCAN, unlike the real metal; the moments lower it by about 40 meV per atom) and grey Sn (space group Fd-3m).", "Magnetism: undecided, since no order with opposed spins was tried. The results here are for parallel spins, which make it ferromagnetic, with a net moment of 0.40 μB per formula unit (μ₀M = 0.020 T). The moments within atomic spheres, whose radii are about 0.4 of each atom's shortest bond and so grow with it, are Y1 0.05, Y2 0.03 μB. DFT often gives a metal weak moments that the real one lacks, so these may not be real.", "This is the lowest state found from two collinear starts. On the structure relaxed from parallel spins, rougher runs with fewer k-points give the states these energies in meV per Y: parallel, 0; no moments, +0.7. With the full k-points, and relaxed only where that promised a gain, the best other state lies 0.5 meV per Y higher.", "Band gap (r²SCAN): none, so it is a metal. The density of states at the Fermi level, averaged over about 0.1 eV, is 0.51 per eV per atom. Its spin polarisation is 6%, in favour of the majority spin."]}, "run_times": {"this_calculation": ["ABINIT, r²SCAN single point, 5 runs (16 atoms): from 4.7 min (80 k-points, light settings) to 31 min (150 k-points, spin-polarised) on 16 vCPUs, summing to 60 min.", "The learned potential PET-OMat, finite-difference Hessian to precondition DFT's relaxation (16 atoms): 10 s on 4 vCPUs (AMD EPYC).", "ABINIT, r²SCAN relaxation (16 atoms, 80 k-points, spin-polarised, 3 steps): 44 min on 16 vCPUs (Intel Xeon).", "ABINIT, r²SCAN single point with band energies (16 atoms, 150 k-points, bands at 35 k-points, spin-polarised): 31 min on 16 vCPUs (Intel Xeon).", "Together these used 36 vCPU-hours."]}}